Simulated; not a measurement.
{"material": "amorphous C₇₄H₁₉B₇ at 2.886 g/cm³", "family": "covalent amorphous films", "design": {"base": "C", "second": "H", "second_percent": 19, "third": "B", "third_percent": 7, "fourth": null, "fourth_percent": 0, "packing": 97}, "nominal_atomic_percent": {"B": 7.0, "C": 74.0, "H": 19.0}, "method": "One cell of this glass, which learned potentials quenched from the melt and DFT then relaxed. One cell's values scatter about the glass's. Springs hindered gas molecules from forming while it was hot, and where there is Si they also hinder any O from bonding to C or H. The density is an input. So fast a quench leaves far more dangling bonds than a real film has, and the composition may really crystallise or unmix. VASP then calculated the cells in r²SCAN+rVV10 at one k-point, without spin. A cell counts as relaxed if no force is over 0.15 eV/Å. A learned potential proposes how the ions follow a strain or a field, and directions in which it slides are pinned. That can leave one cell's modulus a fifth too high. The moduli are Voigt's averages, an upper bound. Neighbours are counted within 0.4 Å of the sum of their covalent radii but not across four-membered rings, and their means are over the atoms other than hydrogen. The mean bond length averages each kind of bond's median, and leaves out bonds to hydrogen. The formation energy is from the elements' crystals and molecules, whose runs had their own cutoff and k-meshes, with no correction. The electrons' responses are plain r²SCAN's. The spectrum is of independent electrons on a finer mesh, with the empty bands raised by HSE06's shift. The index is at 633 nm, from ε∞ in a finite field, with that spectrum's dispersion. A defect's absorption can pull a cell's index below √ε∞.", "check_against_measurements": {"summary": "Against measurements on deposited films, at their measured densities, this method's mean error, and its root-mean-square error in a change, were: Young's modulus 15% high and 31% (9 cases, and 4 with no value); index 31% high and 76% (10 cases, and 7 with no value); dielectric constant κ 4% low and 23% (13 cases, and 1 with no value). Over amorphous materials of all sorts, they were 1% high and 2% for 50 bond lengths, and 1% high and 13% for 53 coordination numbers. The index did no better than predicting no change. No formation energy or thermal conductivity was compared.", "properties": {"Young's modulus": {"bar": "missed, with an error in a change of 31%, against a bar of 22% and 143% for predicting no change", "least_change_taken_as_resolved": "37%"}, "dielectric constant κ": {"bar": "missed, with an error in a change of 23%, against a bar of 15% and 40% for predicting no change", "least_change_taken_as_resolved": "27%"}, "mean bond length": {"bar": "missed, with an error in a change of 2.7% among films, against a bar of 2% and 22% for predicting no change", "least_change_taken_as_resolved": "4%"}, "mean coordination number": {"bar": "missed, with an error in a change of 13% (15% among films), against a bar of 10% and 69% for predicting no change", "least_change_taken_as_resolved": "17%"}}, "failed": {"refractive index": "an error in a change of 76%, against a bar of 3.5% and 18% for predicting no change"}}, "atoms_in_the_cell": {"B": 8, "C": 85, "H": 22}, "density_g_per_cm3": 2.886, "youngs_modulus_gpa": 623.399, "mean_coordination": 3.86, "mean_bond_length_angstrom": 1.535, "formation_energy_ev_per_atom": 0.453, "pressure_gpa": 16.493, "bulk_modulus_gpa": 334.791, "shear_modulus_gpa": 262.007, "hse06_gap_between_levels_at_gamma_ev": 1.181, "failures": ["It gave no response to a field. Its ε∞ was very uneven or far too large, as a level in the gap can make it, and is left out."], "structure_from_the_learned_potential": {"cubic_cell_side_angstrom": 8.662, "positions_angstrom": {"B": [[4.445, 1.122, 2.228], [3.651, 2.604, 6.015], [7.063, 2.344, 8.544], [0.531, 8.078, 0.971], [0.589, 5.548, 3.746], [5.694, 4.957, 6.596], [4.226, 7.563, 7.423], [7.75, 8.047, 5.687]], "C": [[1.64, 1.067, 6.554], [7.615, 6.307, 8.402], [7.512, 2.352, 2.48], [5.2, 2.984, 3.701], [1.337, 7.839, 4.968], [0.948, 2.34, 8.443], [2.043, 7.686, 1.178], [1.0, 4.904, 7.778], [8.009, 7.938, 3.441], [2.774, 0.873, 4.328], [1.538, 3.699, 8.597], [8.481, 7.55, 8.353], [3.243, 2.044, 8.425], [1.882, 0.091, 0.175], [3.934, 4.401, 0.107], [3.502, 8.458, 5.216], [1.925, 1.539, 1.986], [1.436, 0.673, 4.996], [4.996, 8.283, 5.081], [6.453, 1.096, 4.068], [7.266, 6.475, 5.183], [8.061, 8.343, 2.052], [7.395, 8.562, 8.1], [0.478, 7.182, 5.902], [8.35, 5.029, 8.538], [8.48, 4.398, 1.308], [2.697, 7.271, 4.839], [6.913, 6.911, 3.747], [2.39, 4.82, 5.659], [4.5, 1.982, 0.725], [3.313, 8.646, 6.765], [2.123, 5.238, 1.771], [7.767, 0.379, 4.401], [6.442, 3.608, 6.134], [8.552, 2.834, 4.826], [6.894, 5.649, 2.869], [5.492, 7.521, 6.392], [2.918, 7.964, 2.328], [0.76, 3.189, 5.944], [3.214, 1.462, 6.974], [2.093, 5.642, 3.219], [3.007, 6.87, 3.428], [2.976, 0.737, 2.785], [1.541, 2.86, 2.572], [5.992, 5.514, 1.659], [1.853, 8.497, 7.381], [6.815, 0.826, 0.426], [3.275, 3.943, 6.659], [3.081, 6.12, 5.749], [0.982, 7.295, 7.323], [2.049, 1.488, 0.483], [5.515, 7.687, 3.668], [6.26, 1.219, 6.438], [1.919, 6.122, 7.936], [3.359, 6.226, 7.203], [0.23, 1.357, 4.363], [3.532, 5.452, 1.133], [8.297, 5.388, 2.48], [0.225, 2.439, 3.305], [6.092, 4.088, 1.054], [3.127, 2.249, 4.534], [4.596, 2.283, 4.835], [0.886, 4.679, 6.224], [5.508, 1.259, 0.021], [2.905, 3.51, 8.153], [6.602, 2.43, 7.059], [0.079, 5.78, 5.294], [2.398, 4.512, 4.169], [6.311, 6.442, 0.501], [6.152, 6.254, 6.045], [4.734, 3.471, 1.002], [0.667, 2.056, 6.998], [7.362, 3.288, 1.279], [6.599, 2.573, 3.708], [5.79, 0.443, 2.837], [5.489, 1.075, 5.179], [1.315, 4.006, 1.427], [7.216, 3.214, 4.905], [4.606, 5.866, 1.981], [7.074, 0.819, 1.91], [2.229, 6.315, 0.732], [2.48, 3.241, 3.7], [6.765, 8.576, 6.818], [4.262, 4.935, 7.351], [4.47, 6.526, 3.269]], "H": [[4.204, 3.644, 1.925], [1.035, 0.937, 2.122], [7.442, 7.559, 1.637], [6.208, 4.342, 8.658], [0.017, 6.291, 1.987], [7.766, 4.304, 7.977], [7.232, 6.239, 7.358], [5.398, 3.504, 5.733], [4.785, 5.769, 4.002], [0.073, 2.174, 0.372], [5.071, 0.7, 7.887], [0.528, 7.606, 3.867], [3.88, 7.833, 1.787], [4.964, 4.037, 3.625], [6.598, 4.867, 3.566], [6.082, 7.449, 0.807], [4.699, 2.537, 2.826], [4.372, 7.809, 8.578], [4.07, 5.865, 5.361], [5.527, 6.255, 8.449], [8.375, 1.571, 6.902], [1.748, 2.933, 5.599]]}}, "structure_relaxed_by_dft": {"cubic_cell_side_angstrom": 8.662, "positions_angstrom": {"B": [[4.46, 1.097, 2.2], [3.529, 2.613, 6.042], [6.885, 2.416, 8.494], [0.546, 7.985, 0.936], [0.596, 5.554, 3.742], [5.684, 4.921, 6.558], [4.275, 7.615, 7.467], [7.749, 8.068, 5.65]], "C": [[1.662, 1.109, 6.603], [7.601, 6.312, 8.386], [7.553, 2.326, 2.456], [5.236, 2.983, 3.619], [1.417, 7.882, 5.09], [0.937, 2.355, 8.463], [2.187, 7.748, 1.135], [0.987, 4.918, 7.781], [8.045, 7.893, 3.413], [2.819, 0.9, 4.337], [1.541, 3.715, 8.604], [8.465, 7.568, 8.306], [3.245, 2.03, 8.462], [1.86, 0.104, 0.19], [3.937, 4.374, 0.162], [3.531, 8.486, 5.23], [1.934, 1.553, 1.998], [1.468, 0.688, 4.978], [5.012, 8.308, 5.062], [6.469, 1.068, 3.996], [7.266, 6.413, 5.173], [8.073, 8.257, 2.003], [7.407, 8.604, 8.082], [0.454, 7.215, 5.868], [8.332, 5.029, 8.527], [8.477, 4.391, 1.307], [2.722, 7.283, 4.886], [6.906, 6.915, 3.749], [2.4, 4.851, 5.696], [4.501, 1.933, 0.776], [3.343, 8.651, 6.785], [2.144, 5.324, 1.743], [7.785, 0.355, 4.359], [6.498, 3.694, 6.091], [8.565, 2.794, 4.822], [6.882, 5.617, 2.893], [5.55, 7.594, 6.385], [2.959, 7.982, 2.348], [0.746, 3.202, 5.944], [3.206, 1.463, 7.007], [2.067, 5.692, 3.225], [3.01, 6.885, 3.454], [3.01, 0.766, 2.793], [1.581, 2.897, 2.568], [5.997, 5.506, 1.667], [1.866, 8.51, 7.379], [6.797, 0.724, 0.41], [3.27, 3.965, 6.69], [3.1, 6.146, 5.817], [0.957, 7.33, 7.306], [2.032, 1.509, 0.497], [5.521, 7.669, 3.661], [6.335, 1.276, 6.333], [1.843, 6.174, 7.961], [3.389, 6.26, 7.295], [0.247, 1.352, 4.361], [3.587, 5.288, 1.312], [8.281, 5.337, 2.51], [0.257, 2.453, 3.31], [6.079, 4.063, 1.088], [3.175, 2.286, 4.587], [4.665, 2.307, 4.794], [0.895, 4.696, 6.222], [5.628, 1.44, 0.003], [2.911, 3.512, 8.181], [6.649, 2.506, 6.939], [0.088, 5.786, 5.283], [2.406, 4.543, 4.184], [6.311, 6.422, 0.512], [6.154, 6.25, 6.02], [4.722, 3.424, 1.042], [0.653, 2.069, 7.01], [7.366, 3.263, 1.259], [6.623, 2.546, 3.654], [5.811, 0.404, 2.787], [5.522, 1.086, 5.114], [1.318, 4.041, 1.426], [7.202, 3.169, 4.891], [4.599, 5.818, 2.033], [7.118, 0.744, 1.86], [1.834, 6.462, 0.78], [2.521, 3.293, 3.7], [6.764, 8.602, 6.771], [4.277, 4.936, 7.413], [4.478, 6.514, 3.331]], "H": [[4.171, 3.589, 1.95], [1.043, 0.956, 2.147], [7.423, 7.493, 1.611], [6.172, 4.309, 0.021], [8.626, 6.246, 2.017], [7.741, 4.312, 7.957], [7.234, 6.237, 7.35], [4.945, 3.014, 5.667], [4.766, 5.779, 4.09], [0.04, 2.203, 0.361], [5.226, 1.053, 7.753], [0.382, 7.464, 3.663], [3.921, 7.793, 1.818], [5.014, 4.039, 3.584], [6.55, 4.862, 3.598], [6.055, 7.435, 0.782], [4.71, 2.528, 2.788], [4.494, 7.948, 8.6], [4.092, 5.896, 5.446], [5.519, 6.202, 8.476], [8.371, 1.569, 6.932], [1.716, 2.963, 5.587]]}}, "run_times": ["melt and quenches on learned NEPs in LAMMPS, and an anneal on PET-MAD-S 1.6, 6 runs (115 to 116 atoms): 4,013 to 4,430 s each on 4 vCPUs (Intel Xeon).", "r²SCAN+rVV10 relaxation in VASP, 6 runs (115 to 116 atoms): 271 to 798 s each on 16 vCPUs (AMD EPYC, Intel Xeon).", "r²SCAN response to a field in VASP, with no result, 2 runs: 30 to 42 s each on 16 vCPUs (Intel Xeon).", "r²SCAN+rVV10 elastic constants in VASP, 6 runs (115 to 116 atoms): 377 to 815 s each on 16 vCPUs (AMD EPYC, Intel Xeon).", "HSE06 levels in VASP, 4 runs (115 to 116 atoms): 46 to 394 s each on 16 vCPUs (AMD EPYC, Intel Xeon).", "r²SCAN optical spectrum in VASP, 4 runs (115 to 116 atoms): 148 to 366 s each on 16 vCPUs (AMD EPYC, Intel Xeon).", "r²SCAN response to a field in VASP, 2 runs (115 to 116 atoms): 320 to 1,277 s each on 16 vCPUs (AMD EPYC, Intel Xeon).", "r²SCAN+rVV10 force constants in VASP, with no result: 407 s on 16 vCPUs (AMD EPYC).", "r²SCAN+rVV10 force constants in VASP (116 atoms): 385 s on 16 vCPUs (Intel Xeon)."]}